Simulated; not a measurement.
{"formula": "Sc2ZrAu4Zn2", "space_group": "Amm2", "property": "Bader charges", "method": {"name": "r²SCAN, with Bader's analysis of the density", "program": "our DFT code", "known_error": "In our tests on over 100 crystals, our DFT code's and VASP's mean charges of an element differed by 0.01 e in the median, and by about 0.3 e at most, in perchlorates, where our DFT code's match a calculation with all the electrons."}, "notes": ["Sites are numbered by element in the order of the structure's list, and are given only where an element's atoms differ by 0.05 e or more.", "A Bader charge is not an oxidation state: in a salt it's usually smaller, and in an alloy it also counts how the atoms share the space.", "Our own script averages the atoms' charges, and gives any maximum of the density on a bond between two like atoms of a non-metal or metalloid to those atoms.", "Electrons between the atoms, as in an electride, count as an atom's unless the density has a maximum there.", "The values leave out spin–orbit coupling."], "values": {"mean_charges_e": {"Sc": 1.67, "Zr": 1.73, "Au": -1.32, "Zn": 0.1}, "charges_of_unlike_sites_e": {"Au1": -1.1, "Au2": -1.04, "Au3": -1.57}, "mean_basin_volumes_Å3": {"Sc": 11.1, "Zr": 14.2, "Au": 24.6, "Zn": 15.4}}, "structure": {"cell": {"a": 3.462, "b": 12.617, "c": 7.581}, "sites": [["Sc", "4d", 0, 0.1861, 0], ["Zr", "2a", 0, 0, 0.3907], ["Au", "2a", 0, 0, 0.7753], ["Au", "2b", 0.5, 0, 0.0785], ["Au", "4e", 0.5, 0.1769, 0.3094], ["Zn", "4e", 0.5, 0.1366, 0.6526]], "relaxed_in": "r²SCAN", "starting_structure": "a calculated one, made by putting other elements into a structure from the Materials Project or the Crystallography Open Database and relaxing it with the learned potential PET-OMat"}, "ground_state": {"method": "r²SCAN", "program": "our DFT code", "energy_above_hull_meV_per_atom": 54, "magnetic_order": "none"}, "run_times": {"this_property": ["Our DFT code, r²SCAN single point with Bader charges (9 atoms, 528 k-points): 54 s on 4 vCPUs (AMD EPYC)."]}}